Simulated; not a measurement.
{"series": "Fluorite oxides with 2 Y on cation sites and 1 anion vacancy, in a cell of 32 formula units, as a (001) film at 0% strain", "what_changes": "the host", "about": "These values are gathered from the members' own records, and the series may have further members that aren't given here. A pair of members is compared in the methods that have both. The methods disagree on it if two put it in opposite orders, each by more than any stated margin, and it's otherwise too close to tell if one is within that margin. Signs are counted likewise. A percentage is null where the mean size is within the margin. Agreement between methods doesn't show that they're right.", "quantities": [{"quantity": "the monoclinic (P2₁/c) phase's energy over that of the polar phase in the film's named orientation, in meV per formula unit", "methods_and_checks": ["DFT, from structures that the learned potential PET-MAD proposed. Each semilocal functional has its own relaxations, and any other method is a single point on those of r²SCAN+rVV10. A film is a bulk cell, strained from its own composition's stress-free polar phase. This phase takes its lowest orientation on that plane in r²SCAN+rVV10, while the polar one that it's set against isn't turned. The other methods mostly keep that orientation, which needn't be their lowest. The nearest checks against measurements follow, for r²SCAN+rVV10. The tetragonal phase's energy over the monoclinic's at 0 K, against the heats of that change in hot HfO2 and ZrO2: 28% too high on 2 values (mark 30%); the change is 98% off. This missed our marks. Whether the dopants with which one lab found a high remanent polarisation (Y, La, Sr, Ba, Nd, Sm and Er) favour polar over monoclinic HfO2, at 6.25%, more than those with a low one (Al, Ga, In, Mg, Co and Ni): 42 of 42 pairs go the right way. This met our marks. The order within either group wasn't tested. Which way HfO2's phases move with more Y, Sr, Ba, Mg or Ce, against experiment: 5 of 6 go the right way. This met our marks. The wrong one is Mg's."], "members": [{"member": "Hf0.5Zr0.5O2", "r²SCAN+rVV10": -19.9, "r²SCAN": -35.0, "PBEsol": -37.2, "LDA": -24.8, "HSE06": -44.3}, {"member": "HfO2", "r²SCAN+rVV10": -27.4, "r²SCAN": -41.3, "PBEsol": -42.8, "LDA": -32.5, "HSE06": -47.0}, {"member": "ZrO2", "r²SCAN+rVV10": -18.1, "r²SCAN": -32.5, "PBEsol": -35.6, "LDA": -22.4, "HSE06": -43.9}], "agreement": {"margin": 2.0, "all methods": {"on_each_member's_sign": {"agree": 3, "disagree": 0}, "on_each_pair's_order": {"agree": 2, "disagree": 0, "too_close_to_tell": 1}}, "r²SCAN against r²SCAN+rVV10": {"on_each_member's_sign": {"agree": 3, "disagree": 0}, "on_each_pair's_order": {"agree": 2, "disagree": 0, "too_close_to_tell": 1}, "mean_difference": -14.5, "mean_absolute_difference_as_percent_of_the_mean_size": 66.4, "mean_absolute_difference_in_changes_between_members_as_percent_of_their_mean_size": 12.9}, "PBEsol against r²SCAN+rVV10": {"on_each_member's_sign": {"agree": 3, "disagree": 0}, "on_each_pair's_order": {"agree": 2, "disagree": 0, "too_close_to_tell": 1}, "mean_difference": -16.7, "mean_absolute_difference_as_percent_of_the_mean_size": 76.8, "mean_absolute_difference_in_changes_between_members_as_percent_of_their_mean_size": 22.6}, "LDA against r²SCAN+rVV10": {"on_each_member's_sign": {"agree": 3, "disagree": 0}, "on_each_pair's_order": {"agree": 2, "disagree": 0, "too_close_to_tell": 1}, "mean_difference": -4.77, "mean_absolute_difference_as_percent_of_the_mean_size": 21.9, "mean_absolute_difference_in_changes_between_members_as_percent_of_their_mean_size": 8.6}, "HSE06 against r²SCAN+rVV10": {"on_each_member's_sign": {"agree": 3, "disagree": 0}, "on_each_pair's_order": {"agree": 2, "disagree": 0, "too_close_to_tell": 1}, "mean_difference": -23.3, "mean_absolute_difference_as_percent_of_the_mean_size": 106.7, "mean_absolute_difference_in_changes_between_members_as_percent_of_their_mean_size": 66.7}}}, {"quantity": "the tetragonal (P4₂/nmc) phase's energy over that of the polar phase in the film's named orientation, in meV per formula unit", "methods_and_checks": ["DFT, from structures that the learned potential PET-MAD proposed. Each semilocal functional has its own relaxations, and any other method is a single point on those of r²SCAN+rVV10. A film is a bulk cell, strained from its own composition's stress-free polar phase. This phase takes its lowest orientation on that plane in r²SCAN+rVV10, while the polar one that it's set against isn't turned. The other methods mostly keep that orientation, which needn't be their lowest. The nearest checks against measurements follow, for r²SCAN+rVV10. The tetragonal phase's energy over the monoclinic's at 0 K, against the heats of that change in hot HfO2 and ZrO2: 28% too high on 2 values (mark 30%); the change is 98% off. This missed our marks. Whether the dopants with which one lab found a high remanent polarisation (Y, La, Sr, Ba, Nd, Sm and Er) favour polar over monoclinic HfO2, at 6.25%, more than those with a low one (Al, Ga, In, Mg, Co and Ni): 42 of 42 pairs go the right way. This met our marks. The order within either group wasn't tested. Which way HfO2's phases move with more Y, Sr, Ba, Mg or Ce, against experiment: 5 of 6 go the right way. This met our marks. The wrong one is Mg's."], "members": [{"member": "Hf0.5Zr0.5O2", "note": "Its own record lists a doubt. The cell that is listed as tetragonal is so only on average. It has distorted with the cell's own period, and only 46% of the Hf and Zr that could have eight bonds keep them. An undistorted tetragonal phase would lie higher.", "r²SCAN+rVV10": 28.2, "r²SCAN": 29.3, "PBEsol": 26.7, "LDA": 19.3, "HSE06": 28.5}, {"member": "HfO2", "note": "Its own record lists a doubt. The cell that is listed as tetragonal is so only on average. It has distorted with the cell's own period, and only 19% of the Hf and Zr that could have eight bonds keep them. An undistorted tetragonal phase would lie higher.", "r²SCAN+rVV10": 46.0, "r²SCAN": 45.4, "PBEsol": 41.3, "LDA": 39.1, "HSE06": 40.2}, {"member": "ZrO2", "r²SCAN+rVV10": 8.1, "r²SCAN": 12.5, "PBEsol": 9.6, "LDA": -4.6, "HSE06": 15.0}], "agreement": {"margin": 2.0, "all methods": {"on_each_member's_sign": {"agree": 2, "disagree": 1}, "on_each_pair's_order": {"agree": 3, "disagree": 0}}, "r²SCAN against r²SCAN+rVV10": {"on_each_member's_sign": {"agree": 3, "disagree": 0}, "on_each_pair's_order": {"agree": 3, "disagree": 0}, "mean_difference": 1.63, "mean_absolute_difference_as_percent_of_the_mean_size": 7.4, "mean_absolute_difference_in_changes_between_members_as_percent_of_their_mean_size": 13.2}, "PBEsol against r²SCAN+rVV10": {"on_each_member's_sign": {"agree": 3, "disagree": 0}, "on_each_pair's_order": {"agree": 3, "disagree": 0}, "mean_difference": -1.57, "mean_absolute_difference_as_percent_of_the_mean_size": 9.4, "mean_absolute_difference_in_changes_between_members_as_percent_of_their_mean_size": 16.4}, "LDA against r²SCAN+rVV10": {"on_each_member's_sign": {"agree": 2, "disagree": 1}, "on_each_pair's_order": {"agree": 3, "disagree": 0}, "mean_difference": -9.5, "mean_absolute_difference_as_percent_of_the_mean_size": 34.6, "mean_absolute_difference_in_changes_between_members_as_percent_of_their_mean_size": 15.3}, "HSE06 against r²SCAN+rVV10": {"on_each_member's_sign": {"agree": 3, "disagree": 0}, "on_each_pair's_order": {"agree": 3, "disagree": 0}, "mean_difference": 0.467, "mean_absolute_difference_as_percent_of_the_mean_size": 15.8, "mean_absolute_difference_in_changes_between_members_as_percent_of_their_mean_size": 33.5}}}, {"quantity": "the best-oriented polar phase's energy over that of the polar phase in the film's named orientation, in meV per formula unit", "methods_and_checks": ["DFT, from structures that the learned potential PET-MAD proposed. Each semilocal functional has its own relaxations, and any other method is a single point on those of r²SCAN+rVV10. A film is a bulk cell, strained from its own composition's stress-free polar phase. This phase takes its lowest orientation on that plane in r²SCAN+rVV10, while the polar one that it's set against isn't turned. The other methods mostly keep that orientation, which needn't be their lowest. The nearest checks against measurements follow, for r²SCAN+rVV10. The tetragonal phase's energy over the monoclinic's at 0 K, against the heats of that change in hot HfO2 and ZrO2: 28% too high on 2 values (mark 30%); the change is 98% off. This missed our marks. Whether the dopants with which one lab found a high remanent polarisation (Y, La, Sr, Ba, Nd, Sm and Er) favour polar over monoclinic HfO2, at 6.25%, more than those with a low one (Al, Ga, In, Mg, Co and Ni): 42 of 42 pairs go the right way. This met our marks. The order within either group wasn't tested. Which way HfO2's phases move with more Y, Sr, Ba, Mg or Ce, against experiment: 5 of 6 go the right way. This met our marks. The wrong one is Mg's."], "members": [{"member": "Hf0.5Zr0.5O2", "r²SCAN+rVV10": 0.0, "r²SCAN": 0.0, "PBEsol": 0.0, "LDA": 0.0, "HSE06": 0.0}, {"member": "HfO2", "r²SCAN+rVV10": 0.0, "r²SCAN": 0.0, "PBEsol": 0.0, "LDA": 0.0, "HSE06": 0.0}, {"member": "ZrO2", "r²SCAN+rVV10": 0.0, "r²SCAN": 0.0, "PBEsol": 0.0, "LDA": 0.0, "HSE06": 0.0}], "agreement": {"margin": 2.0, "all methods": {"on_each_member's_sign": {"agree": 0, "disagree": 0, "too_close_to_tell": 3}, "on_each_pair's_order": {"agree": 0, "disagree": 0, "too_close_to_tell": 3}}, "r²SCAN against r²SCAN+rVV10": {"on_each_member's_sign": {"agree": 0, "disagree": 0, "too_close_to_tell": 3}, "on_each_pair's_order": {"agree": 0, "disagree": 0, "too_close_to_tell": 3}, "mean_difference": 0.0, "mean_absolute_difference_as_percent_of_the_mean_size": null, "mean_absolute_difference_in_changes_between_members_as_percent_of_their_mean_size": null}, "PBEsol against r²SCAN+rVV10": {"on_each_member's_sign": {"agree": 0, "disagree": 0, "too_close_to_tell": 3}, "on_each_pair's_order": {"agree": 0, "disagree": 0, "too_close_to_tell": 3}, "mean_difference": 0.0, "mean_absolute_difference_as_percent_of_the_mean_size": null, "mean_absolute_difference_in_changes_between_members_as_percent_of_their_mean_size": null}, "LDA against r²SCAN+rVV10": {"on_each_member's_sign": {"agree": 0, "disagree": 0, "too_close_to_tell": 3}, "on_each_pair's_order": {"agree": 0, "disagree": 0, "too_close_to_tell": 3}, "mean_difference": 0.0, "mean_absolute_difference_as_percent_of_the_mean_size": null, "mean_absolute_difference_in_changes_between_members_as_percent_of_their_mean_size": null}, "HSE06 against r²SCAN+rVV10": {"on_each_member's_sign": {"agree": 0, "disagree": 0, "too_close_to_tell": 3}, "on_each_pair's_order": {"agree": 0, "disagree": 0, "too_close_to_tell": 3}, "mean_difference": 0.0, "mean_absolute_difference_as_percent_of_the_mean_size": null, "mean_absolute_difference_in_changes_between_members_as_percent_of_their_mean_size": null}}}, {"quantity": "the polar phase's gap, in eV", "methods_and_checks": ["DFT, from structures that the learned potential PET-MAD proposed. Each semilocal functional has its own relaxations, and any other method is a single point on those of r²SCAN+rVV10. A film is a bulk cell, strained from its own composition's stress-free polar phase. The gap counts a defect's level. The nearest checks against measurements follow. The HSE06 gap, against a film of Hf0.5Zr0.5O2: 6% too high on 1 value (mark 10%). This met our marks."], "members": [{"member": "Hf0.5Zr0.5O2", "r²SCAN+rVV10": 3.79, "r²SCAN": 3.87, "PBEsol": 3.4, "LDA": 3.36, "HSE06": 4.9}, {"member": "HfO2", "r²SCAN+rVV10": 3.82, "r²SCAN": 3.91, "PBEsol": 3.42, "LDA": 3.38, "HSE06": 4.94}, {"member": "ZrO2", "r²SCAN+rVV10": 3.73, "r²SCAN": 3.8, "PBEsol": 3.34, "LDA": 3.32, "HSE06": 4.84}], "agreement": {"margin": 0.03, "all methods": {"on_each_member's_sign": {"agree": 3, "disagree": 0}, "on_each_pair's_order": {"agree": 2, "disagree": 0, "too_close_to_tell": 1}}, "r²SCAN against r²SCAN+rVV10": {"on_each_member's_sign": {"agree": 3, "disagree": 0}, "on_each_pair's_order": {"agree": 2, "disagree": 0, "too_close_to_tell": 1}, "mean_difference": 0.08, "mean_absolute_difference_as_percent_of_the_mean_size": 2.1, "mean_absolute_difference_in_changes_between_members_as_percent_of_their_mean_size": 22.2}, "PBEsol against r²SCAN+rVV10": {"on_each_member's_sign": {"agree": 3, "disagree": 0}, "on_each_pair's_order": {"agree": 2, "disagree": 0, "too_close_to_tell": 1}, "mean_difference": -0.393, "mean_absolute_difference_as_percent_of_the_mean_size": 10.4, "mean_absolute_difference_in_changes_between_members_as_percent_of_their_mean_size": 11.1}, "LDA against r²SCAN+rVV10": {"on_each_member's_sign": {"agree": 3, "disagree": 0}, "on_each_pair's_order": {"agree": 2, "disagree": 0, "too_close_to_tell": 1}, "mean_difference": -0.427, "mean_absolute_difference_as_percent_of_the_mean_size": 11.3, "mean_absolute_difference_in_changes_between_members_as_percent_of_their_mean_size": 33.3}, "HSE06 against r²SCAN+rVV10": {"on_each_member's_sign": {"agree": 3, "disagree": 0}, "on_each_pair's_order": {"agree": 2, "disagree": 0, "too_close_to_tell": 1}, "mean_difference": 1.11, "mean_absolute_difference_as_percent_of_the_mean_size": 29.5, "mean_absolute_difference_in_changes_between_members_as_percent_of_their_mean_size": 11.1}}}, {"quantity": "the barrier to uniform reversal by the tetragonal structure, in meV per formula unit", "methods_and_checks": ["DFT, from structures that the learned potential PET-MAD proposed. Each semilocal functional has its own relaxations, and any other method is a single point on those of r²SCAN+rVV10. A film is a bulk cell, strained from its own composition's stress-free polar phase. A barrier is its top over the starting state, so it leaves out the larger climb from any lower structure on the way. Barriers have no measured values. The nearest checks against measurements follow, for r²SCAN+rVV10. The steepest slope of a uniform reversal's energy against its polarisation, on the route where it's least, against the coercive fields along c of (111) HfO2 films with Ce, Y or Zr: 7.7 times as large on 5 values (mark 50%). This missed our marks. Films switch by nuclei and moving walls."], "members": [{"member": "Hf0.5Zr0.5O2", "note": "Its own record lists a doubt. In r²SCAN the band by the tetragonal structure settled on another way than in r²SCAN+rVV10, so its top (61.1 meV per formula unit) isn't counted as this route's barrier.", "r²SCAN+rVV10": 47.5, "PBEsol": 45.4, "LDA": 40.6, "HSE06": 45.8}, {"member": "HfO2", "r²SCAN+rVV10": 70.6, "r²SCAN": 71.0, "PBEsol": 65.8, "LDA": 63.1, "HSE06": 66.2}, {"member": "ZrO2", "r²SCAN+rVV10": 31.9, "r²SCAN": 31.7, "PBEsol": 31.4, "LDA": 27.8, "HSE06": 31.4}], "agreement": {"margin": 2.0, "all methods": {"on_each_member's_sign": {"agree": 3, "disagree": 0}, "on_each_pair's_order": {"agree": 3, "disagree": 0}}, "PBEsol against r²SCAN+rVV10": {"on_each_member's_sign": {"agree": 3, "disagree": 0}, "on_each_pair's_order": {"agree": 3, "disagree": 0}, "mean_difference": -2.47, "mean_absolute_difference_as_percent_of_the_mean_size": 4.9, "mean_absolute_difference_in_changes_between_members_as_percent_of_their_mean_size": 11.1}, "LDA against r²SCAN+rVV10": {"on_each_member's_sign": {"agree": 3, "disagree": 0}, "on_each_pair's_order": {"agree": 3, "disagree": 0}, "mean_difference": -6.17, "mean_absolute_difference_as_percent_of_the_mean_size": 12.3, "mean_absolute_difference_in_changes_between_members_as_percent_of_their_mean_size": 8.8}, "HSE06 against r²SCAN+rVV10": {"on_each_member's_sign": {"agree": 3, "disagree": 0}, "on_each_pair's_order": {"agree": 3, "disagree": 0}, "mean_difference": -2.2, "mean_absolute_difference_as_percent_of_the_mean_size": 4.4, "mean_absolute_difference_in_changes_between_members_as_percent_of_their_mean_size": 10.1}, "r²SCAN against r²SCAN+rVV10": {"on_each_member's_sign": {"agree": 2, "disagree": 0}, "on_each_pair's_order": {"agree": 1, "disagree": 0}, "mean_difference": 0.1, "mean_absolute_difference_as_percent_of_the_mean_size": 0.6, "mean_absolute_difference_in_changes_between_members_as_percent_of_their_mean_size": 1.6}}}, {"quantity": "the barrier to uniform reversal across the cation planes, in meV per formula unit", "methods_and_checks": ["DFT, from structures that the learned potential PET-MAD proposed. Each semilocal functional has its own relaxations, and any other method is a single point on those of r²SCAN+rVV10. A film is a bulk cell, strained from its own composition's stress-free polar phase. A barrier is its top over the starting state, so it leaves out the larger climb from any lower structure on the way. Barriers have no measured values. The nearest checks against measurements follow, for r²SCAN+rVV10. The steepest slope of a uniform reversal's energy against its polarisation, on the route where it's least, against the coercive fields along c of (111) HfO2 films with Ce, Y or Zr: 7.7 times as large on 5 values (mark 50%). This missed our marks. Films switch by nuclei and moving walls."], "members": [{"member": "Hf0.5Zr0.5O2", "r²SCAN+rVV10": 149.7, "r²SCAN": 161.3, "PBEsol": 151.8, "LDA": 149.6, "HSE06": 179.3}, {"member": "HfO2", "r²SCAN+rVV10": 166.5, "r²SCAN": 178.1, "PBEsol": 166.9, "LDA": 164.8, "HSE06": 194.0}, {"member": "ZrO2", "r²SCAN+rVV10": 135.7, "r²SCAN": 147.5, "PBEsol": 139.1, "LDA": 137.1, "HSE06": 167.6}], "agreement": {"margin": 2.0, "all methods": {"on_each_member's_sign": {"agree": 3, "disagree": 0}, "on_each_pair's_order": {"agree": 3, "disagree": 0}}, "r²SCAN against r²SCAN+rVV10": {"on_each_member's_sign": {"agree": 3, "disagree": 0}, "on_each_pair's_order": {"agree": 3, "disagree": 0}, "mean_difference": 11.7, "mean_absolute_difference_as_percent_of_the_mean_size": 7.7, "mean_absolute_difference_in_changes_between_members_as_percent_of_their_mean_size": 0.6}, "PBEsol against r²SCAN+rVV10": {"on_each_member's_sign": {"agree": 3, "disagree": 0}, "on_each_pair's_order": {"agree": 3, "disagree": 0}, "mean_difference": 1.97, "mean_absolute_difference_as_percent_of_the_mean_size": 1.3, "mean_absolute_difference_in_changes_between_members_as_percent_of_their_mean_size": 9.7}, "LDA against r²SCAN+rVV10": {"on_each_member's_sign": {"agree": 3, "disagree": 0}, "on_each_pair's_order": {"agree": 3, "disagree": 0}, "mean_difference": -0.133, "mean_absolute_difference_as_percent_of_the_mean_size": 0.7, "mean_absolute_difference_in_changes_between_members_as_percent_of_their_mean_size": 10.1}, "HSE06 against r²SCAN+rVV10": {"on_each_member's_sign": {"agree": 3, "disagree": 0}, "on_each_pair's_order": {"agree": 3, "disagree": 0}, "mean_difference": 29.7, "mean_absolute_difference_as_percent_of_the_mean_size": 19.7, "mean_absolute_difference_in_changes_between_members_as_percent_of_their_mean_size": 14.3}}}, {"quantity": "the barrier on the lowest free path found, in meV per formula unit", "methods_and_checks": ["DFT, from structures that the learned potential PET-MAD proposed. Each semilocal functional has its own relaxations, and any other method is a single point on those of r²SCAN+rVV10. A film is a bulk cell, strained from its own composition's stress-free polar phase. A barrier is its top over the starting state, so it leaves out the larger climb from any lower structure on the way. On a free path the rows of atoms needn't reverse in step, so its barrier depends on the cell's size. The main method is r²SCAN+rVV10. The other methods have only the saddle that is highest in the main one. Barriers have no measured values. The nearest checks against measurements follow, for r²SCAN+rVV10. The steepest slope of a uniform reversal's energy against its polarisation, on the route where it's least, against the coercive fields along c of (111) HfO2 films with Ce, Y or Zr: 7.7 times as large on 5 values (mark 50%). This missed our marks. Films switch by nuclei and moving walls."], "members": [{"member": "Hf0.5Zr0.5O2", "note": "Its own record lists a doubt. In PET-MAD the free path passes through a structure 35 meV per formula unit below both polar states. The barrier that is given counts from the start, and the climb out of that structure is larger.", "r²SCAN+rVV10": 34.1, "r²SCAN": 33.5, "PBEsol": 31.1, "LDA": 34.0, "HSE06": 35.2}, {"member": "HfO2", "note": "Its own record lists a doubt. In PET-MAD the free path passes through a structure 40 meV per formula unit below both polar states. The barrier that is given counts from the start, and the climb out of that structure is larger.", "r²SCAN+rVV10": 34.4, "r²SCAN": 33.6, "PBEsol": 31.3, "LDA": 34.1, "HSE06": 35.0}, {"member": "ZrO2", "r²SCAN+rVV10": 28.0, "r²SCAN": 28.1, "PBEsol": 27.7, "LDA": 23.7, "HSE06": 28.1}], "agreement": {"margin": 2.0, "all methods": {"on_each_member's_sign": {"agree": 3, "disagree": 0}, "on_each_pair's_order": {"agree": 2, "disagree": 0, "too_close_to_tell": 1}}, "r²SCAN against r²SCAN+rVV10": {"on_each_member's_sign": {"agree": 3, "disagree": 0}, "on_each_pair's_order": {"agree": 2, "disagree": 0, "too_close_to_tell": 1}, "mean_difference": -0.433, "mean_absolute_difference_as_percent_of_the_mean_size": 1.6, "mean_absolute_difference_in_changes_between_members_as_percent_of_their_mean_size": 14.1}, "PBEsol against r²SCAN+rVV10": {"on_each_member's_sign": {"agree": 3, "disagree": 0}, "on_each_pair's_order": {"agree": 2, "disagree": 0, "too_close_to_tell": 1}, "mean_difference": -2.13, "mean_absolute_difference_as_percent_of_the_mean_size": 6.6, "mean_absolute_difference_in_changes_between_members_as_percent_of_their_mean_size": 43.7}, "LDA against r²SCAN+rVV10": {"on_each_member's_sign": {"agree": 3, "disagree": 0}, "on_each_pair's_order": {"agree": 2, "disagree": 0, "too_close_to_tell": 1}, "mean_difference": -1.57, "mean_absolute_difference_as_percent_of_the_mean_size": 4.9, "mean_absolute_difference_in_changes_between_members_as_percent_of_their_mean_size": 65.6}, "HSE06 against r²SCAN+rVV10": {"on_each_member's_sign": {"agree": 3, "disagree": 0}, "on_each_pair's_order": {"agree": 2, "disagree": 0, "too_close_to_tell": 1}, "mean_difference": 0.6, "mean_absolute_difference_as_percent_of_the_mean_size": 1.9, "mean_absolute_difference_in_changes_between_members_as_percent_of_their_mean_size": 15.6}}}, {"quantity": "the polarisation that reverses by the tetragonal structure, in μC/cm²", "methods_and_checks": ["DFT, from structures that the learned potential PET-MAD proposed. Each semilocal functional has its own relaxations, and any other method is a single point on those of r²SCAN+rVV10. A film is a bulk cell, strained from its own composition's stress-free polar phase. The nearest checks against measurements follow, for r²SCAN+rVV10. The polarisation by the tetragonal route, against spontaneous ones inferred from Y-doped HfO2 films: 12% off on 3 values (mark 20%). This met our marks. That polarisation, against √3 times the remanent one of (111) HfO2 films with Ce, Y or Zr: 2.1 times as large on 5 values (mark 20%); the changes are 46% off; 2 of 2 go the right way. This missed our marks. A remanent value counts only the part of a film that is polar and switches."], "members": [{"member": "Hf0.5Zr0.5O2", "r²SCAN+rVV10": 48.6, "r²SCAN": 46.9, "PBEsol": 49.3, "LDA": 51.1}, {"member": "HfO2", "r²SCAN+rVV10": 49.0, "r²SCAN": 47.4, "PBEsol": 49.5, "LDA": 51.7}, {"member": "ZrO2", "r²SCAN+rVV10": 48.0, "r²SCAN": 46.2, "PBEsol": 48.8, "LDA": 50.2}], "agreement": {"margin": 0.3, "all methods": {"on_each_member's_sign": {"agree": 3, "disagree": 0}, "on_each_pair's_order": {"agree": 2, "disagree": 0, "too_close_to_tell": 1}}, "r²SCAN against r²SCAN+rVV10": {"on_each_member's_sign": {"agree": 3, "disagree": 0}, "on_each_pair's_order": {"agree": 3, "disagree": 0}, "mean_difference": -1.7, "mean_absolute_difference_as_percent_of_the_mean_size": 3.5, "mean_absolute_difference_in_changes_between_members_as_percent_of_their_mean_size": 20.0}, "PBEsol against r²SCAN+rVV10": {"on_each_member's_sign": {"agree": 3, "disagree": 0}, "on_each_pair's_order": {"agree": 2, "disagree": 0, "too_close_to_tell": 1}, "mean_difference": 0.667, "mean_absolute_difference_as_percent_of_the_mean_size": 1.4, "mean_absolute_difference_in_changes_between_members_as_percent_of_their_mean_size": 30.0}, "LDA against r²SCAN+rVV10": {"on_each_member's_sign": {"agree": 3, "disagree": 0}, "on_each_pair's_order": {"agree": 3, "disagree": 0}, "mean_difference": 2.47, "mean_absolute_difference_as_percent_of_the_mean_size": 5.1, "mean_absolute_difference_in_changes_between_members_as_percent_of_their_mean_size": 50.0}}}, {"quantity": "the polarisation that reverses across the cation planes, in μC/cm²", "methods_and_checks": ["DFT, from structures that the learned potential PET-MAD proposed. Each semilocal functional has its own relaxations, and any other method is a single point on those of r²SCAN+rVV10. A film is a bulk cell, strained from its own composition's stress-free polar phase. The nearest checks against measurements follow, for r²SCAN+rVV10. The polarisation by the tetragonal route, against spontaneous ones inferred from Y-doped HfO2 films: 12% off on 3 values (mark 20%). This met our marks. That polarisation, against √3 times the remanent one of (111) HfO2 films with Ce, Y or Zr: 2.1 times as large on 5 values (mark 20%); the changes are 46% off; 2 of 2 go the right way. This missed our marks. A remanent value counts only the part of a film that is polar and switches."], "members": [{"member": "Hf0.5Zr0.5O2", "r²SCAN+rVV10": 66.7, "r²SCAN": 67.9, "PBEsol": 66.5, "LDA": 66.6}, {"member": "HfO2", "r²SCAN+rVV10": 67.5, "r²SCAN": 68.6, "PBEsol": 67.2, "LDA": 67.0}, {"member": "ZrO2", "r²SCAN+rVV10": 66.6, "r²SCAN": 67.9, "PBEsol": 66.5, "LDA": 66.8}], "agreement": {"margin": 0.3, "all methods": {"on_each_member's_sign": {"agree": 3, "disagree": 0}, "on_each_pair's_order": {"agree": 1, "disagree": 0, "too_close_to_tell": 2}}, "r²SCAN against r²SCAN+rVV10": {"on_each_member's_sign": {"agree": 3, "disagree": 0}, "on_each_pair's_order": {"agree": 2, "disagree": 0, "too_close_to_tell": 1}, "mean_difference": 1.2, "mean_absolute_difference_as_percent_of_the_mean_size": 1.8, "mean_absolute_difference_in_changes_between_members_as_percent_of_their_mean_size": 22.2}, "PBEsol against r²SCAN+rVV10": {"on_each_member's_sign": {"agree": 3, "disagree": 0}, "on_each_pair's_order": {"agree": 2, "disagree": 0, "too_close_to_tell": 1}, "mean_difference": -0.2, "mean_absolute_difference_as_percent_of_the_mean_size": 0.3, "mean_absolute_difference_in_changes_between_members_as_percent_of_their_mean_size": 22.2}, "LDA against r²SCAN+rVV10": {"on_each_member's_sign": {"agree": 3, "disagree": 0}, "on_each_pair's_order": {"agree": 1, "disagree": 0, "too_close_to_tell": 2}, "mean_difference": -0.133, "mean_absolute_difference_as_percent_of_the_mean_size": 0.4, "mean_absolute_difference_in_changes_between_members_as_percent_of_their_mean_size": 77.8}}}]}